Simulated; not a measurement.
{"formula": "La2Ni4Ge3Sb", "space_group": "P4mm", "property": "optical response and colour of a metal", "method": {"name": "r²SCAN", "program": "dft", "known_error": "In our tests on 21 metals, its reflectance near 633 nm missed the measured one by 4 percentage points in the median, but by 19 to 28 in copper, TiN and AuAl₂, and in an earlier test by 38 in VN."}, "notes": ["The spectrum is that of independent particles, without local fields or spin–orbit coupling. The free electrons' damping isn't calculated, but taken as 0.1 eV. The transitions between bands are smeared by 0.1 eV, and their lifetimes, which would smooth peaks and dips, are left out.", "A reflectance is a flat surface's at normal incidence, and the colour is that of its mirror reflection in daylight. They and ε are means over polarisations. The film is free-standing and has that mean ε, and the sunlight is AM1.5G. The sphere is far smaller than the wavelength, and a value for a range is a mean over photon energy.", "r²SCAN misplaces the f levels of La, so the transitions from or to them are unreliable.", "The lowest plasmon is taken as the first energy at which ε₁ rises through zero with an ε₂ under 2, or under 5 if that zero is sharp. The strongest peak of energy loss can lie far higher. Over 8 eV ε₁ often grazes zero, so the plasmon can be many eV wide, and another zero could have counted. Its energy hasn't been tested against measurement."], "values": {"unscreened_plasma_energy_of_free_electrons_eV": 4.25, "least_unscreened_plasma_energy_over_polarisations_eV": 3.93, "polarisation_of_plasmon_and_onset": "along c", "lowest_plasmon_eV": 14.7, "interband_onset_eV": null, "reflectance_percent": {"450 nm": 38, "550 nm": 42, "633 nm": 47, "650 nm": 47}, "permittivity_at_633_nm": {"ε1": 1.0, "ε2": 14}, "interband_ε2": {"0.5 eV": 44, "0.75 eV": 25, "1 eV": 14, "1.25 eV": 10, "1.5 eV": 12, "2 eV": 14, "3 eV": 8.9, "5 eV": 11}, "colour_CIELAB": {"L*": 71, "a*": 2, "b*": 6, "C*": 6}, "sunlight_absorbed_by_an_opaque_piece_percent": 49, "daylight_through_a_10_nm_film_percent": 36, "width_of_hyperbolic_range_eV": 0.0, "absorption_of_a_small_sphere_in_water_um2_per_um3": {"400 to 700 nm": 19, "700 to 1350 nm": 8.9}, "mean_interband_ε2_from_800_to_2500_nm": 19}, "structure": {"cell": {"a": 4.233, "c": 10.123}, "sites": [["La", "1a", 0, 0, 0], ["La", "1b", 0.5, 0.5, 0.486], ["Ni", "2c", 0.5, 0, 0.242], ["Ni", "2c", 0.5, 0, 0.7242], ["Ge", "1a", 0, 0, 0.3518], ["Ge", "1a", 0, 0, 0.6169], ["Ge", "1b", 0.5, 0.5, 0.1387], ["Sb", "1b", 0.5, 0.5, 0.8562]], "relaxed_in": "r²SCAN", "starting_structure": "a calculated one, made by putting other elements into a structure from the Materials Project or the Crystallography Open Database and relaxing it with the learned potential PET-OMat"}, "ground_state": {"method": "r²SCAN", "program": "dft", "energy_above_hull_meV_per_atom": 40, "magnetic_order": "none"}, "notes_on_the_results": {"notes": ["The free electrons' plasma energy is 4.25 eV (3.9 across c and 4.8 along c). The plasmon is given for light polarised along c, where the crystal conducts best. That polarisation's ε₁ first rises through zero at 2.14 eV, but with an ε₂ of 10 that is too damped to count as a plasmon. The lowest zero that is sharp, or has little loss, is the plasmon at 14.70 eV.", "Up to 8 eV, the mean ε₂ of the transitions between bands has local peaks of 15 at 1.8 eV and 12 at 4.8 eV. For light polarised along c, the ε₂ of the transitions between bands is already over 1 at 0.3 eV, the lowest energy that is looked at, so no onset is given. A clear window, in which it stays under 1 just above the plasmon, is looked for only where the plasmon lies under 5 eV.", "At 633 nm, by axis, ε is 1.6 + 15i across c and −0.25 + 12i along c. Depending on the polarisation, it reflects 48% across c and 45% along c, a contrast of 2 points by the unrounded values.", "The absorption of a small sphere of it in water has no strong, clear peak between 0.5 and 5 eV, but rises to 42 μm² per μm³ by 5 eV. The sphere's plasmon needs ε₁ near −3.5 and a small ε₂.", "From 4.88 eV to 5.74 eV, ε₁ is negative for one polarisation and positive for another, and that is the widest of several such stretches. But to count as hyperbolic it has to be larger in size than ε₂ in both, and no such range is 0.05 eV wide. Within that stretch it comes nearest at 5.41 eV, where ε is 2.1 + 10i across c and −2.1 + 10i along c."]}, "run_times": {"this_property": ["r²SCAN single point with independent-particle optics (10 atoms, 300 k-points, 75-point k-mesh for the optics, 176 bands, k·p interpolation between the k-points): 1.7 min on 4 vCPUs (AMD EPYC)."]}}